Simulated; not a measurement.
{"material": "amorphous SiO₂/largely crystalline HfO₂ with an oxide layer of 75% Ce and 25% Tc", "family": "dipole layers between amorphous silica and largely crystalline hafnia", "design": {"dopant": "Ce", "codopant": "Tc", "share": 25}, "added_cations_1e14_per_cm2": {"Ce": 5.44, "Tc": 1.81}, "method": "Learned potentials made this structure. NEP89 quenched the two films, and PET-MAD relaxed them, and then, with every mass set to 25 u, melted the middle of the stack at 5000 K, held it at 3200 K for 4.5 ps, cooled it to 1400 K in 9 ps and then to 100 K, and relaxed it. r²SCAN at 500 eV (PAW, Γ point, dipole correction) then relaxed it for up to 12 steps, towards 0.12 eV/Å. Atoms tagged 0 stayed where the potentials put them, and those tagged 2 moved as one body. The undoped stacks' and crystalline oxides' values were calculated beforehand in the DFT code, with the same PAW files. A threshold shift is the vacuum step of a blank, which is the same stack with a layer of HfO₂, less this stack's. In trials with Tc alone, no chain of bonds joined the silica to the hafnia in 8 of 11 cells. The shift of such a cell is that of two separate faces with the oxide between them, and not of a bonded gate stack.", "check_against_measurements": "This method missed its check: for six elements, differences between mean shifts were 0.32 V off, where 0.25 was allowed and predicting no change gives 0.44. That supports a large change's direction, and not its size. The other quantities are unchecked. No measured shift was compared for Ce. No measured shift was compared for Tc.", "limits": "There is no silicon channel, gate metal or fixed charge, and the layer was put at the interface by hand. The potentials have no explicit long-range electrostatics. PET-MAD's energies favour large dipoles more than r²SCAN's do, so it probably exaggerates differences between layers. The slab's free faces can set its gap. The melt's height is fixed by an assumed volume for each oxide, which the added thickness mostly repeats.", "note": "This is one small glass. Its step scatters from glass to glass by 0.6 to 1.2 V, depending on the layer, so only the mean of many is a prediction. A state's shares are as the DFT code divides it among the atoms, and another division would give other shares.", "zero_of_the_shifts": "The blank only adds HfO₂ to HfO₂, which should shift nothing, yet its vacuum step lies 0.26 ± 0.05 V from that of the stack with no layer, for an unknown cause. So the zero of these shifts is unsure by about that much, and those from the blank were mostly more negative than the measured ones.", "threshold_shift_of_all_cells_V": {"mean": -0.52, "standard_error": 0.061, "cells": 114, "mean_from_the_stack_with_no_layer": -0.253}, "r2SCAN": {"vacuum_step_hafnia_less_silica_eV": -0.204, "slab_gap_eV": 0.566, "highest_filled_state_shares": {"O": 0.96, "Si": 0.0, "Hf": 0.04, "Ce": 0.0, "Tc": 0.0}, "lowest_empty_state_shares": {"O": 0.44, "Si": 0.0, "Hf": 0.04, "Ce": 0.02, "Tc": 0.5}, "threshold_shift_V": -1.621, "largest_force_left_eV_per_angstrom": 0.338, "dopants": {"Ce": {"effective_coordination_number": 4.3, "oxygen_bond_angstrom": 2.183, "share_of_its_oxygens_on_Si": 0.28, "share_of_its_oxygens_on_Hf": 0.68}, "Tc": {"effective_coordination_number": 4.49, "oxygen_bond_angstrom": 1.777, "share_of_its_oxygens_on_Si": 0.0, "share_of_its_oxygens_on_Hf": 0.7}}, "Si_O_Si_bridges": 42, "oxygens_on_one_Si": 12, "O_O_bonds": 0}, "structure_from_the_learned_potentials": {"cell_angstrom": [10.5, 10.5, 30.0], "elements": "O Si O O O O O O Si Si O O O Si O O O Si O O Si O O O Si Si O Si Si Si Si O O O O O O Si Si O Si O Si O O O O O Si Si O O O Si O O O Si O O Si O Si O O Si Si O O O O O Hf O O O Hf O O O O O O O O O Hf O Hf O O O O O O O Hf O O O O O Hf O Hf O O O Hf O Hf Hf Hf O O O Hf O Hf Hf O O O Hf Hf O Hf O Hf O O Hf O O O Hf O Hf Hf Hf O Hf O O O O O Ce O O Tc O O O Tc O O Ce Ce O Ce O Ce O O O O O O O Ce", "tags": "110000110001111101010001101100011000100010010101110001001001010101101000212111222211222212122122111221111212222212121111211221222122111112122111111111111111111111111111111", "positions_angstrom": [[2.183, 8.526, 13.94], [0.696, 1.344, 9.265], [7.84, 9.416, 5.676], [8.157, 5.403, 7.466], [1.144, 0.239, 5.923], [3.814, 4.537, 5.664], [6.788, 0.894, 9.714], [7.742, 2.494, 11.564], [5.002, 1.686, 6.198], [2.759, 5.348, 6.626], [5.724, 2.92, 5.453], [10.056, 3.138, 12.17], [4.17, 0.155, 9.253], [8.987, 1.895, 12.402], [6.139, 6.574, 12.341], [1.762, 8.117, 10.67], [7.448, 3.324, 8.974], [6.379, 8.205, 12.206], [1.737, 1.59, 8.045], [6.375, 3.068, 19.919], [8.158, 5.497, 5.838], [0.932, 2.723, 5.725], [3.029, 6.828, 6.045], [9.372, 4.819, 9.907], [2.216, 0.942, 11.88], [9.995, 9.21, 8.728], [9.659, 8.739, 10.223], [10.48, 4.062, 10.856], [6.322, 9.556, 6.242], [4.019, 7.942, 6.66], [8.679, 4.283, 8.516], [5.107, 5.686, 10.075], [2.934, 2.448, 11.855], [1.177, 5.092, 6.525], [6.14, 9.698, 7.86], [0.122, 8.522, 5.68], [5.436, 0.183, 19.418], [4.744, 5.787, 8.522], [5.435, 4.437, 5.907], [9.903, 0.354, 8.778], [4.824, 5.867, 11.706], [5.652, 0.36, 5.582], [0.051, 3.935, 6.303], [4.482, 4.442, 12.424], [9.838, 3.474, 7.698], [5.356, 2.824, 10.662], [8.956, 8.503, 7.716], [1.509, 0.554, 10.45], [9.633, 2.41, 15.334], [6.866, 2.428, 10.218], [4.578, 7.365, 8.097], [5.369, 8.294, 5.828], [9.338, 4.465, 5.349], [9.324, 9.246, 11.734], [8.583, 6.984, 5.438], [2.973, 9.179, 6.57], [0.477, 2.823, 9.905], [1.333, 9.26, 6.527], [5.412, 1.902, 7.744], [5.634, 8.641, 10.837], [9.041, 8.372, 6.094], [5.114, 1.861, 13.233], [1.845, 1.586, 6.425], [9.234, 0.382, 11.844], [5.596, 4.886, 7.469], [4.559, 2.823, 12.088], [5.608, 0.526, 8.675], [3.397, 1.702, 6.016], [9.367, 9.501, 15.145], [3.217, 5.222, 8.209], [0.969, 8.95, 8.083], [6.674, 5.241, 5.208], [6.339, 7.632, 24.365], [3.814, 9.213, 21.139], [10.295, 5.894, 24.739], [7.189, 9.155, 18.034], [10.176, 0.734, 20.246], [9.375, 2.404, 21.071], [2.237, 9.39, 24.786], [5.042, 9.381, 24.735], [2.555, 4.134, 22.962], [10.336, 4.146, 22.775], [6.739, 4.986, 17.776], [4.119, 8.74, 15.972], [2.237, 5.884, 24.78], [7.811, 0.636, 22.974], [6.337, 0.633, 24.362], [7.483, 9.386, 24.792], [4.84, 4.081, 20.626], [10.342, 0.637, 22.778], [3.554, 6.856, 11.905], [10.287, 2.397, 24.729], [2.561, 0.635, 22.971], [8.343, 1.026, 18.854], [5.092, 7.627, 22.777], [7.814, 7.64, 22.981], [1.556, 7.172, 12.406], [7.957, 8.53, 12.163], [9.002, 9.794, 20.929], [5.085, 4.132, 22.769], [2.231, 2.389, 24.781], [2.575, 0.462, 15.298], [7.476, 3.065, 18.286], [6.07, 10.498, 16.072], [10.026, 4.247, 20.662], [10.344, 7.651, 22.786], [8.965, 4.326, 18.966], [7.808, 4.141, 22.969], [3.675, 5.884, 23.252], [7.478, 2.386, 24.78], [8.926, 5.89, 23.265], [1.088, 4.138, 24.358], [3.546, 0.479, 20.312], [5.09, 0.628, 22.774], [1.398, 4.206, 20.018], [5.04, 5.877, 24.731], [7.259, 10.017, 19.851], [3.359, 10.329, 12.126], [4.856, 7.479, 20.632], [1.747, 0.687, 17.164], [5.036, 2.385, 24.728], [6.781, 8.182, 20.467], [3.678, 4.256, 18.84], [1.093, 7.64, 24.369], [1.088, 0.638, 24.363], [3.763, 5.86, 21.153], [3.677, 9.385, 23.257], [7.483, 5.883, 24.79], [8.921, 2.39, 23.255], [1.33, 4.615, 17.23], [10.293, 9.398, 24.75], [3.672, 2.386, 23.251], [2.947, 2.392, 17.374], [1.609, 7.009, 17.359], [9.017, 5.896, 21.065], [0.754, 9.96, 14.438], [1.831, 6.06, 14.162], [6.333, 4.134, 24.357], [5.025, 9.448, 17.651], [8.93, 9.39, 23.269], [2.562, 7.637, 22.974], [2.691, 7.388, 15.624], [3.788, 2.359, 21.065], [9.476, 7.555, 17.878], [0.132, 1.157, 15.771], [1.03, 8.111, 19.649], [4.027, 5.962, 16.038], [4.728, 4.153, 16.605], [5.726, 8.999, 13.448], [10.459, 3.716, 14.995], [1.968, 3.611, 18.374], [0.017, 8.707, 12.724], [0.779, 2.164, 18.499], [3.196, 3.459, 14.908], [0.531, 8.244, 18.064], [6.116, 5.726, 20.41], [4.738, 7.792, 18.664], [7.679, 6.325, 19.24], [8.243, 10.489, 16.533], [1.338, 9.114, 16.414], [1.725, 3.882, 13.754], [1.129, 0.979, 13.08], [4.54, 10.466, 14.349], [3.224, 10.348, 18.28], [0.1, 10.101, 18.205], [8.805, 1.826, 14.01], [5.862, 2.599, 17.086], [1.583, 0.479, 20.377], [8.529, 2.411, 16.504], [0.914, 5.188, 11.597], [3.605, 8.892, 10.313]]}, "structure_after_r2SCAN": {"cell_angstrom": [10.5, 10.5, 30.0], "elements": "O Si O O O O O O Si Si O O O Si O O O Si O O Si O O O Si Si O Si Si Si Si O O O O O O Si Si O Si O Si O O O O O Si Si O O O Si O O O Si O O Si O Si O O Si Si O O O O O Hf O O O Hf O O O O O O O O O Hf O Hf O O O O O O O Hf O O O O O Hf O Hf O O O Hf O Hf Hf Hf O O O Hf O Hf Hf O O O Hf Hf O Hf O Hf O O Hf O O O Hf O Hf Hf Hf O Hf O O O O O Ce O O Tc O O O Tc O O Ce Ce O Ce O Ce O O O O O O O Ce", "tags": "110000110001111101010001101100011000100010010101110001001001010101101000212111222211222212122122111221111212222212121111211221222122111112122111111111111111111111111111111", "positions_angstrom": [[2.17, 8.331, 13.81], [0.707, 1.307, 9.257], [7.84, 9.416, 5.676], [8.157, 5.403, 7.466], [1.144, 0.239, 5.923], [3.814, 4.537, 5.664], [6.784, 0.878, 9.695], [7.725, 2.456, 11.534], [5.002, 1.686, 6.198], [2.759, 5.348, 6.626], [5.724, 2.92, 5.453], [10.035, 3.052, 12.158], [4.161, 0.136, 9.25], [8.963, 1.795, 12.326], [6.137, 6.521, 12.341], [1.784, 7.988, 10.572], [7.448, 3.324, 8.974], [6.377, 8.146, 12.144], [1.737, 1.59, 8.045], [6.252, 2.63, 19.639], [8.158, 5.497, 5.838], [0.932, 2.723, 5.725], [3.029, 6.828, 6.045], [9.362, 4.785, 9.922], [2.212, 0.88, 11.863], [9.995, 9.21, 8.728], [9.646, 8.659, 10.178], [10.458, 3.99, 10.848], [6.322, 9.556, 6.242], [4.019, 7.942, 6.66], [8.679, 4.283, 8.516], [5.109, 5.648, 10.068], [2.921, 2.386, 11.838], [1.177, 5.092, 6.525], [6.14, 9.698, 7.86], [0.122, 8.522, 5.68], [5.338, -0.162, 19.155], [4.744, 5.787, 8.522], [5.435, 4.437, 5.907], [9.903, 0.354, 8.778], [4.83, 5.808, 11.698], [5.652, 0.36, 5.582], [0.051, 3.935, 6.303], [4.514, 4.378, 12.413], [9.838, 3.474, 7.698], [5.327, 2.791, 10.616], [8.956, 8.503, 7.716], [1.523, 0.5, 10.425], [9.562, 2.074, 15.271], [6.844, 2.413, 10.19], [4.578, 7.365, 8.097], [5.369, 8.294, 5.828], [9.338, 4.465, 5.349], [9.311, 9.177, 11.672], [8.583, 6.984, 5.438], [2.973, 9.179, 6.57], [0.459, 2.772, 9.898], [1.333, 9.26, 6.527], [5.412, 1.902, 7.744], [5.654, 8.518, 10.747], [9.041, 8.372, 6.094], [5.158, 1.8, 13.158], [1.845, 1.586, 6.425], [9.231, 0.313, 11.706], [5.596, 4.886, 7.469], [4.545, 2.772, 12.052], [5.594, 0.519, 8.668], [3.397, 1.702, 6.016], [9.391, 9.162, 14.998], [3.217, 5.222, 8.209], [0.969, 8.95, 8.083], [6.674, 5.241, 5.208], [6.15, 7.194, 24.01], [3.595, 8.792, 20.776], [10.106, 5.456, 24.383], [7.159, 8.694, 17.896], [10.012, 0.274, 20.072], [9.27, 2.006, 20.733], [2.048, 8.952, 24.431], [4.853, 8.943, 24.38], [2.367, 3.696, 22.607], [10.147, 3.708, 22.42], [6.587, 4.636, 17.489], [4.116, 8.532, 15.709], [2.049, 5.446, 24.424], [7.622, 0.198, 22.619], [6.148, 0.195, 24.007], [7.294, 8.948, 24.436], [4.74, 3.674, 20.33], [10.153, 0.199, 22.423], [3.535, 6.749, 11.905], [10.098, 1.959, 24.374], [2.372, 0.197, 22.615], [8.283, 0.57, 18.714], [4.903, 7.189, 22.422], [7.625, 7.202, 22.626], [1.534, 7.029, 12.29], [7.958, 8.464, 12.132], [8.886, 9.258, 20.674], [4.896, 3.694, 22.414], [2.042, 1.951, 24.425], [2.522, 0.218, 15.289], [7.29, 2.736, 17.986], [6.113, 10.178, 15.993], [9.887, 3.864, 20.296], [10.155, 7.213, 22.431], [8.793, 3.964, 18.648], [7.619, 3.703, 22.614], [3.487, 5.446, 22.897], [7.29, 1.948, 24.425], [8.737, 5.452, 22.91], [0.899, 3.7, 24.003], [3.455, 0.092, 19.991], [4.902, 0.19, 22.419], [1.217, 4.188, 19.514], [4.852, 5.439, 24.375], [7.123, 9.62, 19.689], [3.349, 10.27, 12.126], [4.653, 7.058, 20.307], [1.652, 0.347, 17.158], [4.848, 1.947, 24.372], [6.561, 7.808, 20.243], [3.621, 4.014, 18.533], [0.905, 7.202, 24.013], [0.899, 0.2, 24.008], [3.578, 5.419, 20.794], [3.488, 8.947, 22.902], [7.294, 5.445, 24.434], [8.732, 1.952, 22.9], [1.686, 4.277, 16.67], [10.104, 8.96, 24.394], [3.483, 1.948, 22.896], [2.954, 1.937, 17.47], [1.677, 6.682, 17.229], [8.855, 5.465, 20.732], [0.764, 9.755, 14.332], [1.673, 5.886, 14.074], [6.145, 3.696, 24.002], [5.007, 9.041, 17.426], [8.741, 8.952, 22.914], [2.373, 7.199, 22.618], [2.694, 7.164, 15.445], [3.615, 1.993, 20.716], [9.522, 7.067, 17.801], [0.07, 0.83, 15.68], [1.066, 7.868, 19.497], [4.091, 5.779, 15.545], [4.687, 3.955, 16.281], [5.701, 8.989, 13.335], [10.337, 3.425, 15.005], [1.939, 3.37, 18.069], [0.03, 8.627, 12.604], [0.591, 2.142, 18.034], [3.184, 3.073, 14.73], [0.54, 7.869, 17.914], [5.978, 5.341, 20.121], [4.702, 7.313, 18.317], [7.53, 6.028, 18.965], [8.267, 10.046, 16.436], [1.293, 8.797, 16.282], [1.606, 3.729, 13.797], [1.115, 0.884, 13.05], [4.539, 10.439, 14.317], [3.175, 9.83, 18.031], [-0.096, 9.672, 18.007], [8.765, 1.589, 13.908], [5.748, 2.312, 16.692], [1.47, 0.346, 19.706], [8.426, 1.963, 16.397], [0.922, 5.082, 11.562], [3.606, 8.861, 10.299]]}, "run_times": ["melt and quench of 2 cells with the learned potential PET-MAD, 64 runs (171 atoms): 2,659 to 7,281 s each on 4 vCPUs (AMD EPYC, Intel Xeon).", "r²SCAN relaxation, 127 runs (171 atoms): 703 to 15,956 s each on 16 vCPUs (AMD EPYC, Intel Xeon).", "HSE06 single point, 4 runs (171 atoms): 905 to 3,491 s each on 16 vCPUs (AMD EPYC, Intel Xeon).", "r²SCAN relaxation, with no result as it passed its time limit: 21,604 s on 16 vCPUs (AMD EPYC)."]}